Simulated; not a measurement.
{"formula": "Cs3(B12H12)I", "space_group": "R-3m", "property": "lattice thermal conductivity", "of": {"temperature_K": 600}, "method": {"name": "the phonons' Boltzmann equation with three-phonon, four-phonon and isotope scattering, and wave-like tunnelling between branches, on forces from r²SCAN", "program": "The DFT code, phono3py 4.13 and FourPhonon 1.3, with our own scripts for the force constants", "known_error": "In our tests near 300 K, some in PBEsol, crystals that were too anharmonic for this method or had imaginary modes came out at 0.3 to 4 times the measured value."}, "notes": ["The crystal is taken as perfectly ordered, and any mixing of its elements on one kind of site, as in a solid solution, would usually lower the conductivity, and greatly if their masses differ widely.", "Wavevectors q are in the reciprocal axes of the conventional cell.", "The values leave out spin–orbit coupling.", "The remaining notes are on the crystal's structure and ground state.", "The gap in r²SCAN is typically 20 to 30% too narrow, by our tests.", "With spin–orbit coupling a gap in r²SCAN is usually too narrow, so it needn't be nearer the real one than the gap without."], "caution": "Some of these results are doubtful; see the notes after them.", "values": {"conductivity_W_per_m_K": null}, "structure": {"cell": {"a": 10.75, "c": 11.952}, "sites": [["Cs", "9d", 0.5, 0, 0.5], ["B", "18h", 0.0551, 0.9449, 0.3875], ["B", "18h", 0.0892, 0.9108, 0.5266], ["H", "18h", 0.0944, 0.9056, 0.3082], ["H", "18h", 0.1525, 0.8475, 0.5461], ["I", "3a", 0, 0, 0]], "relaxed_in": "r²SCAN", "starting_structure": "a calculated one from the Materials Project"}, "ground_state": {"method": "r²SCAN", "program": "dft", "energy_above_hull_meV_per_atom": 0, "magnetic_order": "none"}, "notes_on_the_results": {"notes": ["The conductivity isn't settled, since the calculation gives its phonons a mean width of 18.5% of their frequencies, counting none as over 100%, which is too wide for the method, whose limit is 8%. That width may be the method's error, since the crystal has stiff bonds, with phonons up to 2580 cm⁻¹, and where such bonds swing, as in a molecular ion, this method can overstate four-phonon scattering. Without four-phonon scattering, whose calculated rates are unsure once they are so high, the mean width would be 5.7%. The fitted force constants give no imaginary phonon.", "The solution itself came to 0.97 W/(m K), as a mean over directions. That and the figures below may be far off, and count as no values. In our tests, crystals that were too anharmonic mostly came out at 0.4 to 0.9 times their measured conductivities, but CuI at 4 times. The force constants were fitted to the forces in 50 randomly displaced supercells, with Born charges found by perturbation theory with r²SCAN.", "By direction, the solution came to 0.98 W/(m K) in the plane of a and b, and 0.97 along c.", "The heat capacity is 2.03 MJ/(m³ K). In displacements as large as classical thermal motion's, the cubic forces are 22% of the harmonic ones. The strongest bonds set that figure, which says little of a loosely held atom. Over all the modes, most of which carry little heat, the phonons' widths are on average 18.5% of their frequencies, and would be 5.7% without four-phonon scattering. Four-phonon collisions make 21% of the scattering of those that carry the heat.", "Half of the heat is carried by phonons below 39 cm⁻¹, and nine tenths below 86, in a spectrum that reaches 2580 and whose widest gap runs from 1086 to 2516. Half is carried by free paths of over 1.6 nm, in modes that hold 1.4% of the heat capacity. Half is carried by phonons that are faster than 1.4 km/s, and half by those that live longer than 1.1 ps. These medians follow whichever modes still carry the heat, so more scattering can raise them.", "By frequency, 25% of the heat is carried below 20 cm⁻¹, and from there, in steps of 10 cm⁻¹, the shares are 16, 9, 15, 13, 5, 2, 6 and 7%, with 1% above 100. By branch, counted from the lowest at each wavevector, the first 6 carry 13, 19, 10, 4, 1 and 7%, and the other 78 together 47%.", "These are the 8 modes with the largest shares of the heat on this mesh of 225 wavevectors, each with its number of equivalent wavevectors, its frequency, speed and lifetime, and their joint share: branch 3 at q = (1/5, 0, 0), ×6, 20 cm⁻¹, 2.5 km/s, 3.6 ps, 8.9%; branch 2 at q = (1/5, 0, 0), ×6, 14 cm⁻¹, 1.9 km/s, 3.2 ps, 4.2%; branch 1 at q = (1/5, 0, 0), ×6, 11 cm⁻¹, 1.5 km/s, 3.1 ps, 2.7%; branch 2 at q = (0, 1/5, 1/3), ×6, 21 cm⁻¹, 1.2 km/s, 3.9 ps, 2.5%; branch 1 at q = (1/5, 1/5, 1/3), ×12, 20 cm⁻¹, 1.2 km/s, 2.7 ps, 2.5%; branch 2 at q = (1/5, 0, 1/3), ×6, 18 cm⁻¹, 1.3 km/s, 2.6 ps, 2.0%; branch 2 at q = (1/5, 1/5, 1/3), ×12, 22 cm⁻¹, 1.1 km/s, 2.6 ps, 1.9%; branch 1 at q = (1/5, 0, 1/3), ×6, 16 cm⁻¹, 1.2 km/s, 2.8 ps, 1.8%. The modes nearest Γ also stand for the longer waves that the mesh misses, so their shares, and those of the lowest frequencies, depend on the mesh. The four-phonon rates are sampled at random, so the lifetime and share of a mode that is scattered mostly that way can be far off.", "It would be 5% higher without four-phonon scattering, the same with one isotope of each element, and the same by relaxation times. Tunnelling between modes gives 89% of it, or 0.86 W/(m K), which is left out of the shares of the heat above. In grains of 100 nm, whose walls scatter every phonon, it is 0.97 W/(m K), or 100% as much. That includes 0.86 W/(m K) of tunnelling, which was calculated again with the walls' scattering added to the modes' widths. Of the heat in those grains, tunnelling aside, half is carried below 40 cm⁻¹ and nine tenths below 87, and the lowest three branches carry 40%. Tunnelling isn't calculated again for the mean values without four-phonon scattering and with one isotope of each element, but is held at 0.86 W/(m K).", "By the fitted force constants, the lowest optical mode at Γ is 30 cm⁻¹, moving the atoms mostly perpendicular to c, with 100% of its kinetic energy on Cs; and the lowest mode of the waves that double the cell, at q = (0, 1/2, 1), is 20 cm⁻¹, moving the atoms mostly perpendicular to c, with 97% of its kinetic energy on Cs. Under 40 cm⁻¹ the fit can be off by tens of cm⁻¹, and can hide a weak instability. A mode can be low because its atoms are heavy, so these shares needn't show which atom is held most loosely.", "At 600 K its phonons are strongly damped. Heat then also shifts their frequencies, which is left out, and can change the value by a third or more. The widths and the four-phonon share may be too high, and the conductivity too low, since the crystal has stiff bonds, with phonons up to 2580 cm⁻¹, and where such bonds swing, as in a molecular ion, this method can overstate four-phonon scattering. Hydrogen's zero-point motion is large, and its effect on the force constants is left out. In our test, r²SCAN gave LiH 1.5 times its measured conductivity, and NaH 3 times a pressed pellet's.", "A separate calculation of its harmonic spectrum, by frozen waves, found no imaginary mode at its own wavevectors."]}, "run_times": {"this_property": ["Drawing of randomly displaced supercells: 2 s on 4 vCPUs (AMD EPYC).", "r²SCAN single point, 54 runs: from 5 s (84 atoms, 4 k-points) to 23 s (140 atoms, 2×2×2 k-mesh) on 16 vCPUs, summing to 8.7 min.", "r²SCAN DFPT permittivity and Born charges with their ground state (28 atoms, 3×3×3 k-mesh, further k-points of its own for the field's response): 21 s on 16 vCPUs (AMD EPYC).", "phono3py and FourPhonon, phonon Boltzmann transport with three-phonon scattering and randomly sampled four-phonon processes, after a fit of force constants to given forces (28 atoms, 225 three-phonon q-points): 5.3 min on 16 vCPUs (AMD EPYC).", "Together these used 3.8 vCPU-hours."]}}